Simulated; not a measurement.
{"formula": "LiRh3Sn5", "space_group": "Pbcm", "property": "Bader charges", "method": {"name": "r²SCAN, with Bader's analysis of the density", "program": "our DFT code", "known_error": "In our tests on over 100 crystals, our DFT code's and VASP's mean charges of an element differed by 0.01 e in the median, and by about 0.3 e at most, in perchlorates, where our DFT code's match a calculation with all the electrons."}, "notes": ["Sites are numbered by element in the order of the structure's list, and are given only where an element's atoms differ by 0.05 e or more.", "A Bader charge is not an oxidation state: in a salt it's usually smaller, and in an alloy it also counts how the atoms share the space.", "Our own script averages the atoms' charges, and gives any maximum of the density on a bond between two like atoms of a non-metal or metalloid to those atoms.", "Electrons between the atoms, as in an electride, count as an atom's unless the density has a maximum there.", "The values leave out spin–orbit coupling."], "values": {"mean_charges_e": {"Li": 0.86, "Rh": -0.87, "Sn": 0.35}, "charges_of_unlike_sites_e": {"Sn1": 0.37, "Sn2": 0.42, "Sn3": 0.27}, "mean_basin_volumes_Å3": {"Li": 3.4, "Rh": 19.8, "Sn": 21.6}}, "structure": {"cell": {"a": 5.434, "b": 9.791, "c": 12.862}, "sites": [["Li", "4d", 0.0931, 0.1105, 0.25], ["Rh", "4d", 0.4048, 0.6972, 0.25], ["Rh", "8e", 0.1473, 0.5523, 0.0778], ["Sn", "4d", 0.341, 0.4264, 0.25], ["Sn", "8e", 0.1255, 0.6738, 0.6122], ["Sn", "8e", 0.3673, 0.1267, 0.0634]], "relaxed_in": "r²SCAN", "starting_structure": "a calculated one from the Materials Project"}, "ground_state": {"method": "r²SCAN", "program": "our DFT code", "energy_above_hull_meV_per_atom": 0, "magnetic_order": "none"}, "run_times": {"this_property": ["Our DFT code, r²SCAN single point with Bader charges (36 atoms, 126 k-points): 65 s on 16 vCPUs (Intel Xeon)."]}}